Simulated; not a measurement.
{"series": "O K edges: perfect cells of amorphous In–Ga–Zn oxides with In:Zn = 2:1", "what_changes": "Ga's share of the cations, and the rate of cooling where the members' names differ in it", "about": "These values are gathered from the members' own records, and the series may have further members that aren't given here. A pair of members is compared in the methods that have both. The methods disagree on it if two put it in opposite orders, each by more than any stated margin, and it's otherwise too close to tell if one is within that margin. Signs are counted likewise. A percentage is null where the mean size is within the margin. Agreement between methods doesn't show that they're right.", "quantities": [{"quantity": "the mean over a film of the edge of an O drawn at random, in eV", "methods_and_checks": ["Plane-wave PAW DFT in VASP 6.6.1, with the potentials In_d, Ga_d_GW, Zn, O and H, at 450 eV, in a periodic amorphous cell of about 72 metal atoms, made self-consistent at the one k-point (¼, ¼, ¼). Each run begins with a rough one in PBEsol, which in a charged cell gives a BRMIX warning, as it starts from neutral atoms. Every run is a single point at a structure that r²SCAN relaxed in our DFT code, in a cell that a learned potential had quenched. The O K edge is the absorption of X-rays by one O's 1s electron, in the dipole approximation, as the mean of three polarisations. The cell is made self-consistent, without spin, with a whole 1s electron or half of one taken from that O and from the cell, in the meta-GGA r²SCAN or LAK. With that density held, the empty levels are found at four special k-points. A line's energy is its level, plus the cost in total energy of the whole hole in the same functional, plus one constant for each method, which puts crystalline ZnO's highest peak at 537.6 eV, the median of seven published spectra, which span 1.1 eV. Lines are Gaussians, 1 eV wide at half height, and there are no vibrations or excitations of a second electron. Everything is for 528 to 548 eV. The edge is where the cross-section first reaches 0.25 Mb, the mean energy is weighted by it, and a peak is a maximum that stands out by 3% of the highest. An initial-state shift is the depth of r²SCAN's 1s level with no hole, less the mean in the perfect cell. The O were drawn at random. In, Ga and Zn count as bonded to O within 2.65, 2.35 and 2.5 Å, and to H within 2.45, 2.2 and 2.25, and H to O within 1.3. At three sites in r²SCAN with a whole hole, a 3×3×3 mesh in place of the four k-points changed the cross-section by 1% on average, and moved the edge and peaks by at most 0.1 eV, though a faint peak can come or go. No larger cell was tried, and no second code has repeated a spectrum. Six measured peaks of crystalline β-Ga₂O₃, In₂O₃ and Mg(OH)₂ were compared with our nearest ones. On the scale that we had fixed beforehand, from the highest peaks of ZnO and MgO, r²SCAN's with a whole hole were 1.0 eV off on average, or 30% of the peaks' spacing, which misses our bar of 15%. That matched different peaks of MgO, so after seeing the spectra we set the scale here on ZnO alone. On it the miss is 0.5 eV (15%) with a whole hole in either functional, which is no fresh test. Half a hole does as well on the oxides, but gives no separate first peak in the hydroxide. The heights weren't checked, and we found no measured spectrum of a film like these or of a defect. The methods share their atoms, so they can agree on a difference that is only the sample's scatter."], "members": [{"member": "In:Ga:Zn = 2:0:1, cooled at 30 K/ps", "note": "Over 64 values, with a standard error of about 0.04.", "r²SCAN, whole hole": 531.56, "r²SCAN, half a hole": 531.4, "LAK, whole hole": 531.51}, {"member": "In:Ga:Zn = 2:1:1, cooled at 10 K/ps", "note": "Over 64 values, with a standard error of about 0.06.", "r²SCAN, whole hole": 531.87, "r²SCAN, half a hole": 531.78, "LAK, whole hole": 531.83}, {"member": "In:Ga:Zn = 2:2:1, cooled at 10 K/ps", "note": "Over 64 values, with a standard error of about 0.06.", "r²SCAN, whole hole": 531.99, "r²SCAN, half a hole": 531.93, "LAK, whole hole": 531.94}, {"member": "In:Ga:Zn = 2:3:1, cooled at 10 K/ps", "note": "Over 64 values, with a standard error of about 0.07.", "r²SCAN, whole hole": 532.24, "r²SCAN, half a hole": 532.25, "LAK, whole hole": 532.2}], "agreement": {"margin": 0.09, "all methods": {"on_each_member's_sign": {"agree": 4, "disagree": 0}, "on_each_pair's_order": {"agree": 6, "disagree": 0}}, "r²SCAN, half a hole against r²SCAN, whole hole": {"on_each_member's_sign": {"agree": 4, "disagree": 0}, "on_each_pair's_order": {"agree": 6, "disagree": 0}, "mean_difference": -0.075, "mean_absolute_difference_as_percent_of_the_mean_size": 0.0, "mean_absolute_difference_in_changes_between_members_as_percent_of_their_mean_size": 25.0}, "LAK, whole hole against r²SCAN, whole hole": {"on_each_member's_sign": {"agree": 4, "disagree": 0}, "on_each_pair's_order": {"agree": 6, "disagree": 0}, "mean_difference": -0.045, "mean_absolute_difference_as_percent_of_the_mean_size": 0.0, "mean_absolute_difference_in_changes_between_members_as_percent_of_their_mean_size": 1.9}}}, {"quantity": "the mean over a film of the mean energy of an O drawn at random, in eV", "methods_and_checks": ["Plane-wave PAW DFT in VASP 6.6.1, with the potentials In_d, Ga_d_GW, Zn, O and H, at 450 eV, in a periodic amorphous cell of about 72 metal atoms, made self-consistent at the one k-point (¼, ¼, ¼). Each run begins with a rough one in PBEsol, which in a charged cell gives a BRMIX warning, as it starts from neutral atoms. Every run is a single point at a structure that r²SCAN relaxed in our DFT code, in a cell that a learned potential had quenched. The O K edge is the absorption of X-rays by one O's 1s electron, in the dipole approximation, as the mean of three polarisations. The cell is made self-consistent, without spin, with a whole 1s electron or half of one taken from that O and from the cell, in the meta-GGA r²SCAN or LAK. With that density held, the empty levels are found at four special k-points. A line's energy is its level, plus the cost in total energy of the whole hole in the same functional, plus one constant for each method, which puts crystalline ZnO's highest peak at 537.6 eV, the median of seven published spectra, which span 1.1 eV. Lines are Gaussians, 1 eV wide at half height, and there are no vibrations or excitations of a second electron. Everything is for 528 to 548 eV. The edge is where the cross-section first reaches 0.25 Mb, the mean energy is weighted by it, and a peak is a maximum that stands out by 3% of the highest. An initial-state shift is the depth of r²SCAN's 1s level with no hole, less the mean in the perfect cell. The O were drawn at random. In, Ga and Zn count as bonded to O within 2.65, 2.35 and 2.5 Å, and to H within 2.45, 2.2 and 2.25, and H to O within 1.3. At three sites in r²SCAN with a whole hole, a 3×3×3 mesh in place of the four k-points changed the cross-section by 1% on average, and moved the edge and peaks by at most 0.1 eV, though a faint peak can come or go. No larger cell was tried, and no second code has repeated a spectrum. Six measured peaks of crystalline β-Ga₂O₃, In₂O₃ and Mg(OH)₂ were compared with our nearest ones. On the scale that we had fixed beforehand, from the highest peaks of ZnO and MgO, r²SCAN's with a whole hole were 1.0 eV off on average, or 30% of the peaks' spacing, which misses our bar of 15%. That matched different peaks of MgO, so after seeing the spectra we set the scale here on ZnO alone. On it the miss is 0.5 eV (15%) with a whole hole in either functional, which is no fresh test. Half a hole does as well on the oxides, but gives no separate first peak in the hydroxide. The heights weren't checked, and we found no measured spectrum of a film like these or of a defect. The methods share their atoms, so they can agree on a difference that is only the sample's scatter."], "members": [{"member": "In:Ga:Zn = 2:0:1, cooled at 30 K/ps", "note": "Over 64 values, with a standard error of about 0.03.", "r²SCAN, whole hole": 538.32, "r²SCAN, half a hole": 538.45, "LAK, whole hole": 538.29}, {"member": "In:Ga:Zn = 2:1:1, cooled at 10 K/ps", "note": "Over 64 values, with a standard error of about 0.03.", "r²SCAN, whole hole": 538.42, "r²SCAN, half a hole": 538.66, "LAK, whole hole": 538.4}, {"member": "In:Ga:Zn = 2:2:1, cooled at 10 K/ps", "note": "Over 64 values, with a standard error of about 0.03.", "r²SCAN, whole hole": 538.48, "r²SCAN, half a hole": 538.76, "LAK, whole hole": 538.45}, {"member": "In:Ga:Zn = 2:3:1, cooled at 10 K/ps", "note": "Over 64 values, with a standard error of about 0.03.", "r²SCAN, whole hole": 538.57, "r²SCAN, half a hole": 538.9, "LAK, whole hole": 538.54}], "agreement": {"margin": 0.05, "all methods": {"on_each_member's_sign": {"agree": 4, "disagree": 0}, "on_each_pair's_order": {"agree": 5, "disagree": 0, "too_close_to_tell": 1}}, "r²SCAN, half a hole against r²SCAN, whole hole": {"on_each_member's_sign": {"agree": 4, "disagree": 0}, "on_each_pair's_order": {"agree": 6, "disagree": 0}, "mean_difference": 0.245, "mean_absolute_difference_as_percent_of_the_mean_size": 0.0, "mean_absolute_difference_in_changes_between_members_as_percent_of_their_mean_size": 79.0}, "LAK, whole hole against r²SCAN, whole hole": {"on_each_member's_sign": {"agree": 4, "disagree": 0}, "on_each_pair's_order": {"agree": 5, "disagree": 0, "too_close_to_tell": 1}, "mean_difference": -0.0275, "mean_absolute_difference_as_percent_of_the_mean_size": 0.0, "mean_absolute_difference_in_changes_between_members_as_percent_of_their_mean_size": 3.7}}}]}